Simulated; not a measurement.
{"series": "Si2Cl6* → SiCl2SiCl3* + Cl* on CoSi(100)", "what_changes": "the layer that covers the face", "about": "These values are gathered from the members' own records, and the series may have further members that aren't given here. A pair of members is compared in the methods that have both. The methods disagree on it if two put it in opposite orders, each by more than any stated margin, and it's otherwise too close to tell if one is within that margin. Signs are counted likewise. A percentage is null where the mean size is within the margin. Agreement between methods doesn't show that they're right.", "quantities": [{"quantity": "the top above the free molecule, in eV", "methods_and_checks": ["Plane-wave PAW DFT. rev-vdW-DF2 made the structures and vibrations, from starts that learned potentials proposed, and r²SCAN+rVV10, optB88-vdW and RPBE are single points on those structures. optB88-vdW is close kin to rev-vdW-DF2, so their agreement shows little. RPBE has no dispersion, so it binds large fragments too weakly, to the slab and to each other. A star marks what is adsorbed. Energies are electronic, with no zero-point energy unless they say so. PET-MAD ran with D3 dispersion. A covered cell keeps its whole layer, and no barrier to getting through that is counted. Against 15 barriers of small molecules on Ru, Rh, Ir and NiAl, derived from measurements (three are those of functionals that match molecular beams, one of them RPBE), the mean absolute error was 0.41 eV (46% of the mean size) in rev-vdW-DF2, 0.50 (55%) in r²SCAN+rVV10, 0.35 (39%) in optB88-vdW and 0.16 (18%) in RPBE. On average rev-vdW-DF2 put the 7 from the gas 0.56 eV (77%) too low, the 5 splittings on the surface 0.29 eV (31%) too low and the 3 recombinations 0.28 eV (22%) too high. In rev-vdW-DF2, 29 differences between them of over 0.2 eV (0.87 on average) were 58% off, and 86% had the right sign. So rev-vdW-DF2 missed our pass mark (0.2 eV and 25%, with differences under 50% off and 85% right in sign). RPBE met it. Trends between faces are barely tested. No measured case had a halogen, a precursor or a large ligand, or was on Mo or a silicide. That check is of clean faces. Among spectators only two values were checked, water's binding among O on Ru and CO's barrier to burning among O on Rh (with 0.44 of a layer, against the measured 0.5), and the mean absolute error was 0.18 eV (20% of the mean size) in rev-vdW-DF2, 0.33 (37%) in r²SCAN+rVV10, 0.18 (21%) in optB88-vdW and 0.27 (30%) in RPBE. These are too few for a pass."], "members": [{"member": "none", "rev-vdW-DF2": -1.58, "r²SCAN+rVV10": -1.65, "optB88-vdW": -1.67, "RPBE": 0.23}, {"member": "iPr-dad*, 1 in the cell, or 0.6 a nm² (iPr-dad is 1,4-diisopropyl-1,4-diazabutadiene, C8H16N2)", "note": "On the lowest proposed path DFT found no saddle, and its start relaxed straight to the products. Its own record lists doubts.", "r²SCAN+rVV10": -1.97, "optB88-vdW": -1.82, "RPBE": 0.63}, {"member": "iPr-amd*, 2 in the cell, or 1.3 a nm² (iPr-amd is N,N'-diisopropylacetamidinate, C8H17N2)", "note": "Its own record lists doubts.", "rev-vdW-DF2": -1.27, "r²SCAN+rVV10": -1.39, "optB88-vdW": -1.52, "RPBE": 1.45}, {"member": "(Cp)*, 3 in the cell, or 1.9 a nm² (Cp is cyclopentadienyl, C5H5)", "rev-vdW-DF2": -1.8, "r²SCAN+rVV10": -1.82, "optB88-vdW": -1.99, "RPBE": 0.19}, {"member": "(EtCp)*, 3 in the cell, or 1.9 a nm² (EtCp is ethylcyclopentadienyl, C7H9)", "note": "Its own record lists doubts.", "rev-vdW-DF2": -1.35, "r²SCAN+rVV10": -1.34, "optB88-vdW": -1.63, "RPBE": 0.72}, {"member": "Me-amd*, 4 in the cell, or 2.6 a nm² (Me-amd is N,N'-dimethylacetamidinate, C4H9N2)", "note": "Its own record lists doubts.", "rev-vdW-DF2": -1.21, "r²SCAN+rVV10": -1.31, "optB88-vdW": -1.41, "RPBE": 2.2}, {"member": "acac*, 4 in the cell, or 2.6 a nm² (acac is acetylacetonate, C5H7O2)", "note": "Its own record lists doubts.", "rev-vdW-DF2": 0.28, "r²SCAN+rVV10": 0.28, "optB88-vdW": -0.08, "RPBE": 2.43}, {"member": "CH2CHCH2*, 3 in the cell, or 2.6 a nm²", "note": "Its own record lists doubts.", "rev-vdW-DF2": -1.26, "r²SCAN+rVV10": -1.28, "optB88-vdW": -1.42, "RPBE": 1.0}, {"member": "CO*, 4 in the cell, or 3.4 a nm²", "note": "Its own record lists doubts.", "rev-vdW-DF2": -1.03, "r²SCAN+rVV10": -1.08, "optB88-vdW": -1.14, "RPBE": 1.18}, {"member": "PF3*, 4 in the cell, or 3.4 a nm²", "note": "Its own record lists doubts.", "rev-vdW-DF2": -0.88, "r²SCAN+rVV10": -1.06, "optB88-vdW": -1.1}, {"member": "Cl*, 8 in the cell, or 6.8 a nm²", "note": "Its own record lists doubts.", "rev-vdW-DF2": 1.79, "r²SCAN+rVV10": 1.92, "optB88-vdW": 1.77, "RPBE": 4.37}, {"member": "Si*, 16 in the cell, or 13.7 a nm²", "note": "Its own record lists doubts.", "rev-vdW-DF2": -0.23, "r²SCAN+rVV10": -0.15, "optB88-vdW": -0.36, "RPBE": 1.33}, {"member": "Co*, 24 in the cell, or 20.5 a nm²", "note": "Its own record lists doubts.", "rev-vdW-DF2": -0.81, "optB88-vdW": -0.85, "RPBE": 1.22}]}]}